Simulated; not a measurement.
{"formula": "Y4RuZn3", "space_group": "Pmmm", "property": "Mössbauer parameters", "of": {"nucleus": "99Ru"}, "method": {"name": "r²SCAN", "program": "dft", "known_error": "In our tests its isomer shifts missed 11 measured ones by 0.06 mm/s on average, of a range of 1.9."}, "notes": ["The parameters are for atoms at rest. Velocities are for the γ ray of 89.4 keV. The coupling is eQVzz, for the excited level's tabulated quadrupole moment Q of +231 mb (Stone, IAEA, INDC(NDS)-0833, 2021).", "The isomer shift is against Ru metal, from the density at the nucleus by a straight line that is fitted to the measured shifts of 11 sites. Four of those are complex ions, which we calculated in salts of our own choice. We haven't compared this nucleus's calculated couplings with measured ones."], "structure": {"cell": {"a": 3.509, "b": 4.999, "c": 9.944}, "sites": [["Y", "1a", 0, 0, 0], ["Y", "1c", 0, 0, 0.5], ["Y", "2r", 0, 0.5, 0.2345], ["Ru", "1f", 0.5, 0.5, 0], ["Zn", "1h", 0.5, 0.5, 0.5], ["Zn", "2s", 0.5, 0, 0.2512]], "relaxed_in": "r²SCAN", "starting_structure": "a guess, made by putting other elements into another crystal's structure, and relaxing or resizing it with learned potentials"}, "values": {"sites": {"Ru": {"isomer_shift_mm_per_s": -0.03, "quadrupole_coupling_mm_per_s": 0.32, "Vzz_1e21_V_per_m2": 4.16, "asymmetry": 0.06, "Vzz_axis": "along c"}}}, "ground_state": {"method": "r²SCAN", "program": "dft", "energy_above_hull_meV_per_atom": 10, "magnetic_order": "none"}, "notes_on_the_results": {"notes": ["By Löwdin's projections, Ru's d orbitals hold 7.58 electrons, and dxy + dx²−y² − (dxz + dyz)/2 − dz² is −0.02, with z along the axis of Vzz. These counts move charge from anions to cations, so they compare only between sites with like neighbours, and to about 0.03 electron. A positive imbalance makes Vzz more positive, but uneven p orbitals, which aren't counted, often outweigh it."]}, "run_times": {"this_property": ["r²SCAN single point with electric field gradients, 2 runs (8 atoms): 12 s (1,100 k-points) and 23 s (2,244 k-points) on 16 vCPUs.", "r²SCAN single point (8 atoms, 512 k-points): 28 s on 4 vCPUs (AMD EPYC).", "Together these used 11 vCPU-minutes."]}}